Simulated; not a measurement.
{"formula": "Cr3RuN", "space_group": "Pm-3m", "property": "orbital make-up of the electronic states", "method": {"name": "r²SCAN, with Löwdin's projections of the states", "program": "our DFT code", "known_error": "In our tests on 61 crystals, our DFT code and VASP agreed within 0.05 eV on a centre and 1 point on a share nine times in ten, but another choice of orbitals often changes a share by 10 to 60% of itself, and typically moves a centre by 0.1 eV, or by 0.3 for an early metal's d and 0.7 for a metal's p."}, "notes": ["Our DFT code projects the states on free atoms' orbitals, made orthogonal by Löwdin's method, and our own script averages over energy, so counts and shares are approximate.", "A shell's centre is the mean energy of the middle 80% of its filled states, over all its element's atoms, and its marks are the means around their 10% and 90% points. Its count includes its share of the bonds, so a formally empty shell has one too.", "What a shell has below the lowest energy that is counted, as in the 2s bands of N, O and F, is left out, so its count can be short.", "Energies are from the Fermi level, and states are counted down to −12 eV. A shell may have gaps between its marks, so its centre is a mean and needn't be a level. Weight in a distant band can pull a mark far out, and the centre too.", "Densities of states are of both spins, and are converged to about 5%, except beside narrow peaks and in dips. Those at the Fermi level are averaged over about 0.1 eV, so beside a steep edge they take in its tail.", "The rest of the states lies in shells that aren't named, such as most elements' outer s, or in no orbital, as between the atoms. Most metals' empty p shells aren't projected on, so their neighbours' counts and shares take in part of that weight.", "The remaining notes are on the crystal's structure and ground state.", "r²SCAN can give a metal moments that are too large, or that the real one lacks, and can choose the wrong order.", "r²SCAN puts the magnetic metals Cr, Fe and Co too low in energy beside many of their compounds, so this crystal's energy above the hull may be too high."], "caution": "The crystal's structure or ground state is in some doubt; see the notes after the results.", "values": {"filled_shells": {"Cr 3d": {"electrons_per_atom": 4.8, "centre_eV": -2.44, "lower_mark_eV": -5.6, "upper_mark_eV": -0.6}, "Ru 4d": {"electrons_per_atom": 7.4, "centre_eV": -2.2, "lower_mark_eV": -3.8, "upper_mark_eV": -0.5}, "N 2p": {"electrons_per_atom": 4.2, "centre_eV": -6.36, "lower_mark_eV": -7.7, "upper_mark_eV": -3.3}}, "states_at_the_fermi_level_per_eV_per_atom": 0.93, "mean_states_per_eV_per_atom_in_ranges_from_the_fermi_level": {"−1.5 to 0 eV": 1.02, "−0.3 to 0 eV": 0.93, "0 to 0.3 eV": 0.85, "0 to 1.5 eV": 0.85}, "shares_at_the_fermi_level_percent": {"Cr 3d": 60, "Ru 4d": 31, "N 2p": 3, "the rest": 6}, "states_at_the_fermi_level_per_eV_per_atom_of_its_element": {"Cr 3d": 0.94, "Ru 4d": 1.42, "N 2p": 0.12}}, "structure": {"cell": {"a": 3.892}, "sites": [["Cr", "3c", 0, 0.5, 0.5], ["Ru", "1a", 0, 0, 0], ["N", "1b", 0.5, 0.5, 0.5]], "relaxed_in": "r²SCAN", "starting_structure": "a calculated one from the Alexandria database"}, "ground_state": {"method": "r²SCAN", "program": "our DFT code", "energy_above_hull_meV_per_atom": 192, "magnetic_order": "antiferromagnetic"}, "notes_on_the_results": {"notes": ["Within 1.5 eV of the Fermi level the density of states, per eV and atom and averaged over about 0.1 eV, is highest (1.47) at −1.15 eV. Within 1.5 eV of the Fermi level it is lowest (0.46) at −0.50 eV.", "The remaining notes are on the crystal's structure and ground state.", "In its magnetic order, a distortion strains the crystal by up to 1.1%, which is averaged out in the structure that is given."]}, "run_times": {"this_property": ["Our DFT code, r²SCAN single point with density of states (10 atoms, 8×8×8 k-mesh, 15×15×15 k-mesh for the density of states, spin-polarised): 24 s on 16 vCPUs (AMD EPYC)."]}}